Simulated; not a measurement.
{"formula": "Ag2NiFeF7", "space_group": "Imma", "property": "magnetic ground state among collinear orders", "method": {"name": "r²SCAN+U (U = 2.4 eV on Ni and 2.5 eV on Fe)", "program": "dft", "known_error": "On oxides and halides with a U in our tests, it told rightly whether a magnet has a net moment or is an antiferromagnet in 158 of 184, missed measured ordered moments by 0.3 μB on average, and gave an order to 10 of 11 that really have none. Its competing phases and elements may have used any of our builds. Put on one zero, their energies agreed within 0.13 meV per atom in nine of ten, but about one magnetic run in fifty ended in another state."}, "notes": ["The moments are spins alone, and a site's is that within a sphere whose radius is about 0.4 of its atom's shortest bond.", "A label such as F1 counts that element's sites, in the structure's order.", "In our tests on five chlorides and bromides, the gap in r²SCAN with a U was up to 1.5 eV too narrow. We have tested no fluoride, whose gap may be several eV too narrow."], "caution": "Some of these results are doubtful; see the notes after them.", "structure": {"cell": {"a": 7.43, "b": 10.344, "c": 7.557}, "sites": [["Ag", "4a", 0, 0, 0], ["Ag", "4c", 0.25, 0.25, 0.25], ["Ni", "4b", 0, 0, 0.5], ["Fe", "4d", 0.25, 0.25, 0.75], ["F", "4e", 0, 0.25, 0.8381], ["F", "8h", 0, 0.0964, 0.272], ["F", "16j", 0.1968, 0.1198, 0.5771]], "relaxed_in": "r²SCAN+U (U = 2.4 eV on Ni and 2.5 eV on Fe)", "starting_structure": "a calculated one from the Materials Project"}, "values": {"magnetic_order": "ferrimagnetic", "kind_of_order_is_decided_in_this_method": true, "net_moment_μB_per_formula_unit": 3.0, "magnetisation_T": 0.24, "site_moments_μB": {"Ni": -1.73, "Fe": 4.06, "F1": 0.13, "F3": 0.07}, "list_of_orders": [{"order": "the ground state's order (spins opposed in all of the Fe–Ni pairs at 3.70 Å, none of the Fe–Fe pairs at 3.72 Å and none of the Ni–Ni pairs at 5.17 Å)", "energy_meV_per_magnetic_atom": -46}, {"order": "spins opposed in 3/4 of the Fe–Ni pairs at 3.70 Å, half of the Fe–Fe pairs at 3.72 Å and half of the Ni–Ni pairs at 5.17 Å", "energy_meV_per_magnetic_atom": -43}, {"order": "spins opposed in half of the Fe–Ni pairs at 3.70 Å, all of the Fe–Fe pairs at 3.72 Å and all of the Ni–Ni pairs at 5.17 Å", "energy_meV_per_magnetic_atom": -40}, {"order": "parallel spins", "energy_meV_per_magnetic_atom": 0}]}, "measured": ["Measured: saturation moment per atom 0.191 μB (weberite type).", "Measured: saturation moment per atom 0.191 μB (spontaneous moment, extrapolated to 0 K, magnetisation)."], "ground_state": {"method": "r²SCAN+U", "program": "dft", "energy_above_hull_meV_per_atom": 9}, "notes_on_the_results": {"notes": ["By their coarse meshes of k-points, the list's energies can be several meV off.", "Spins are opposed in all of the Fe–Ni pairs at 3.70 Å and in none of the Fe–Fe pairs at 3.72 Å. The pairs that F bridges at over 140° are Fe–F–Ni at 3.70 Å (142°), all opposed; and Fe–F–Fe at 3.72 Å (141°), all parallel.", "This is the lowest state found from 12 collinear starts. The list's distances and energies, per Ni or Fe atom, are from rougher runs with fewer k-points, on the structure relaxed from parallel spins. With the two compared states relaxed and with the full k-points, this state lies 47 meV per Ni or Fe atom below parallel spins. The list leaves out further states, from −40 up.", "By our own fit to the orders' energies, the couplings compete. So a non-collinear order, which this search leaves out, is likely to be lower."]}}